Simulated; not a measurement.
{"formula": "BaSrNF", "space_group": "R3m", "property": "dielectric response", "method": {"name": "r²SCAN perturbation theory, at 0 K", "program": "dft", "known_error": "In our tests against measurements, in r²SCAN, electronic permittivities of main-group and closed-shell compounds were typically 4% too high (65 crystals), and static ones from 20 to 40 were 16% off (20, mostly measured at room temperature)."}, "notes": ["The indices and the reflectance, at normal incidence, hold well below the gap and above the vibrations, and the polarisability is by Clausius and Mossotti's relation. A single permittivity is a mean over directions, and the single index and the reflectance follow from the mean electronic permittivity. The principal indices are listed lowest first, and the birefringence is their spread.", "Tensors have x along a and y in the plane of a and b, and a Born tensor is that of the atom at its site's listed position, with a row for each direction of the field.", "The listed frequencies are harmonic, at Γ and transverse, with each degenerate set given once. Stability away from Γ wasn't calculated.", "The static permittivity is for a cell that keeps its shape, so it leaves out any part from a piezoelectric strain.", "The remaining notes are on the crystal's structure and ground state.", "The gap in r²SCAN is typically 20 to 30% too narrow, by our tests."], "caution": "Some of these results are doubtful; see the notes after them.", "structure": {"cell": {"a": 3.795, "c": 19.904}, "sites": [["Ba", "3a", 0, 0, 0], ["Sr", "3a", 0, 0, 0.1864], ["N", "3a", 0, 0, 0.5921], ["F", "3a", 0, 0, 0.776]], "relaxed_in": "r²SCAN", "starting_structure": "a calculated one from the Alexandria database"}, "values": {"static_permittivity": 20.2, "electronic_permittivity": 4.83, "ionic_permittivity": 15.4, "refractive_index": 2.2, "principal_refractive_indices": [1.97, 2.304, 2.304], "birefringence": 0.335, "reflectance_below_the_gap": 0.14, "electronic_polarisability_Å3_per_formula_unit": 11.1, "static_permittivity_tensor": [[23.2, 0, 0], [0, 23.2, 0], [0, 0, 14.3]], "electronic_permittivity_tensor": [[5.31, 0, 0], [0, 5.31, 0], [0, 0, 3.88]], "born_charges_e": [{"site": "Ba", "mean": 2.39, "tensor": [[2.69, 0, 0], [0, 2.69, 0], [0, 0, 1.79]]}, {"site": "Sr", "mean": 2.32, "tensor": [[2.37, 0, 0], [0, 2.37, 0], [0, 0, 2.21]]}, {"site": "N", "mean": -3.13, "tensor": [[-3.74, 0, 0], [0, -3.74, 0], [0, 0, -1.93]]}, {"site": "F", "mean": -1.57, "tensor": [[-1.33, 0, 0], [0, -1.33, 0], [0, 0, -2.06]]}], "infrared_active_frequencies_cm-1": [84, 135, 147, 198, 236, 439], "permittivity_that_each_adds": [0.17, 4.74, 2.89, 0.39, 7.0, 0.18], "other_optical_frequencies_cm-1": [], "highest_polar_longitudinal_frequency_cm-1": 481}, "ground_state": {"method": "r²SCAN", "program": "dft", "energy_above_hull_meV_per_atom": 16, "magnetic_order": "none"}, "notes_on_the_results": {"notes": ["The k-mesh may be coarse for the vibrations. It wasn't refined further, since a small error in their forces would change the static permittivity by under 4%.", "Of the 15.4 that the ions add to the mean permittivity, 7.00 comes from the vibration at 236 cm⁻¹ (kinetic energy 94% N), 4.74 from that at 135 cm⁻¹ (88% F and 10% Sr) and 2.89 from that at 147 cm⁻¹ (79% F and 18% Ba). The lowest vibration that adds 0.1 or more is at 84 cm⁻¹ (54% Sr and 43% Ba), and adds 0.17. The polar vibrations' mean frequency, weighted by what each adds and taken over inverse squares, is 167 cm⁻¹.", "The lowest optical vibration's kinetic energy is 54% Sr and 43% Ba, and the highest one's 91% N."]}, "run_times": {"this_property": ["r²SCAN DFPT Γ-point phonons, permittivity and Born charges with their ground state (4 atoms, 196 k-points, further k-points of its own for the field's response): 35 s on 4 vCPUs (AMD EPYC)."]}}